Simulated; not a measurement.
{"formula": "RbH2PO2", "space_group": "Pnma", "property": "band gap", "method": {"name": "HSE06, without phonons or spin–orbit coupling, but for the values that name the coupling", "program": "dft"}, "notes": ["HSE06's band edges were sought on its k-mesh, at points where the ground state's bands lie at or near their edges, and where its own levels pointed to a narrower gap. So a place that symmetry doesn't fix is usually taken from those bands, and is only rough.", "Coordinates of k are in the reciprocal axes of the conventional cell."], "structure": {"cell": {"a": 7.887, "b": 6.444, "c": 7.528}, "sites": [["Rb", "4c", 0.1293, 0.25, 0.1394], ["H", "4c", -0.0177, 0.25, 0.5547], ["H", "4c", 0.2613, 0.25, 0.5509], ["P", "4c", 0.1232, 0.25, 0.6725], ["O", "8d", 0.1251, 0.0492, 0.7746]], "relaxed_in": "r²SCAN", "starting_structure": "a measured one from the Crystallography Open Database"}, "values": {"band_gap_eV": 6.78, "gap_type": "indirect", "valence_top_at": "zone-boundary point k = (0, 0.5, 0.5)", "conduction_bottom_at": "near k = (0, 0, 0.36)", "least_direct_gap_eV": 6.83, "least_direct_gap_at": "near k = (0, 0, 0.33)", "band_gap_with_spin_orbit_eV": 6.78}, "ground_state": {"method": "r²SCAN", "program": "dft", "energy_above_hull_meV_per_atom": 37, "band_gap_eV": 5.78, "magnetic_order": "none"}, "notes_on_the_results": {"notes": ["Spin–orbit coupling doesn't change the gap in r²SCAN on this structure, and so is taken not to change HSE06's."], "on_the_method": {"known_error": "In our tests on 19 crystals other than halides to which it gave over 6 eV, HSE06 missed the measured gap, mostly an edge of absorption, by 0.65 eV on average, and was usually too narrow."}}, "run_times": {"this_property": ["HSE06 single point with band energies (24 atoms, 3×3×3 k-mesh, bands at 11 k-points): 29 s on 16 vCPUs (AMD EPYC).", "r²SCAN+SOC single point with band energies (24 atoms, 36 k-points, with a search for the band edges over many further k-points): 13 s on 16 vCPUs (AMD EPYC).", "Together these used 11 vCPU-minutes.", "Of these, the runs added for a study of the band edges with spin–orbit coupling (methods run: r²SCAN+SOC) used 3.5 vCPU-minutes.", "A calculation may also rest on runs that weren't added for it."]}}